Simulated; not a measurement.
{"formula": "Rb2PdH4", "space_group": "P4_2/mnm", "property": "Bader charges", "method": {"name": "r²SCAN, with Bader's analysis of the density", "program": "our DFT code", "known_error": "In our tests on over 100 crystals, our DFT code's and VASP's mean charges of an element differed by 0.01 e in the median, and by about 0.3 e at most, in perchlorates, where our DFT code's match a calculation with all the electrons."}, "notes": ["A Bader charge is not an oxidation state: in a salt it's usually smaller, and in an alloy it also counts how the atoms share the space.", "Our own script averages the atoms' charges, and gives any maximum of the density on a bond between two like atoms of a non-metal or metalloid to those atoms.", "The remaining notes are on the crystal's structure and ground state.", "The gap in r²SCAN is typically 20 to 30% too narrow, by our tests."], "values": {"mean_charges_e": {"Rb": 0.82, "Pd": -0.09, "H": -0.39}, "mean_basin_volumes_Å3": {"Rb": 30.2, "Pd": 28.0, "H": 12.1}}, "structure": {"cell": {"a": 5.867, "c": 8.57}, "sites": [["Rb", "4d", 0, 0.5, 0.25], ["Pd", "2a", 0, 0, 0], ["H", "4e", 0, 0, 0.1921], ["H", "4f", 0.1987, 0.1987, 0]], "relaxed_in": "r²SCAN", "starting_structure": "a measured one, of the deuterated compound, from the Crystallography Open Database"}, "ground_state": {"method": "r²SCAN", "program": "our DFT code", "energy_above_hull_meV_per_atom": 0, "magnetic_order": "none"}, "notes_on_the_results": {"notes": ["The basins leave out 7% of the cell, where the density is under 0.001 electrons per bohr³."]}, "run_times": {"this_property": ["Our DFT code, r²SCAN single point with Bader charges (14 atoms, 150 k-points): 11 s on 4 vCPUs (AMD EPYC)."]}}